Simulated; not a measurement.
{"formula": "CoNiZnAl", "space_group": "F-43m", "property": "altermagnetism and spin splitting", "method": {"name": "r²SCAN", "program": "dft", "known_error": "Its classing of a given order agreed with a second analysis for all 137 antiferromagnets in our tests, so it is as sure as the calculated order and structure."}, "notes": ["The remaining notes are on the crystal's structure and ground state.", "r²SCAN puts the magnetic metals Cr, Fe and Co too low in energy beside many of their compounds, so one that has been made can seem unstable, most of all where that element is among its competing phases.", "r²SCAN can give a metal moments that are too large, or that the real one lacks, and can choose the wrong order."], "structure": {"cell": {"a": 5.714}, "sites": [["Co", "4a", 0, 0, 0], ["Ni", "4b", 0.5, 0.5, 0.5], ["Zn", "4c", 0.25, 0.25, 0.25], ["Al", "4d", 0.75, 0.75, 0.75]], "relaxed_in": "r²SCAN", "starting_structure": "a calculated one from the Open Quantum Materials Database"}, "values": {"is_altermagnet": false, "largest_spin_moment_within_a_sphere_μB": 1.21}, "ground_state": {"method": "r²SCAN", "program": "dft", "energy_above_hull_meV_per_atom": 29, "magnetic_order": "antiferromagnetic"}, "notes_on_the_results": {"notes": ["In the calculated order, spins are opposed in 2/3 of the Co–Co pairs at 4.04 Å and in none at 5.71 Å. The real crystal's pattern can be another.", "It isn't an altermagnet, since a translation takes one spin's atoms to the other's, which makes the two spins' bands the same at every k-point. None of the orders that were searched is one."]}}